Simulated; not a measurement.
{"formula": "Mg2ZnP2", "space_group": "P3m1", "property": "point defect", "of": {"defect": "Eu on Zn's site"}, "method": {"name": "r²SCAN supercell at one k-point, searched from several starting structures in PBEsol, corrected for its size, and set against HSE06's band edges", "program": "VASP 6.6.1, with our DFT code for the band edges and the permittivity, and pydefect 0.10.1 for the correction", "known_error": "Levels of a 4f shell weren't checked against measurement, but in r²SCAN Eu's lay 1.1 and 2.9 eV nearer the valence band, in two crystals, than an empirical model of spectra puts them; formation energies were 0.5 eV off for Schottky and Frenkel pairs, nearly all in halides, and a like calculation of neutral oxygen vacancies was 0.8 eV off."}, "notes": ["Charges from +3 to −3 were calculated, in a supercell of 50 atoms whose images lie 9.6 Å apart. There, at one mean-value k-point, away from Γ, VASP relaxed 24 defect structures with PBEsol, and then, with r²SCAN, the best at each charge that the defect held. A relaxation stops, often at its first step in the second functional, once it is predicted to gain under 4 meV more in the first or 8 meV in the second, and that gain is counted. One that runs out of steps may have up to 50 meV left. The size correction (after Kumagai and Oba) uses a static permittivity of 22 to 26 by axis.", "Where Eu has a partly filled d or f shell, its levels are less sure, since r²SCAN misplaces such a shell. Spin–orbit coupling is left out, though it is strong in the f shell of Eu.", "The remaining notes are on the crystal's structure and ground state.", "The gap in r²SCAN is typically 20 to 30% too narrow, by our tests."], "caution": "Some of these results are doubtful; see the notes after them.", "structure": {"cell": {"a": 4.015, "c": 6.551}, "sites": [["Mg", "1a", 0, 0, 0], ["Mg", "1b", "1/3", "2/3", 0.3596], ["Zn", "1c", "2/3", "1/3", 0.7272], ["P", "1a", 0, 0, 0.6099], ["P", "1c", "2/3", "1/3", 0.1335]], "relaxed_in": "r²SCAN", "starting_structure": "a calculated one from the Materials Project"}, "values": {"host_band_gap_eV": 1.65, "stable_charges": [1, 0], "transition_levels": [{"charges": "+1/0", "above_valence_band_eV": 0.51, "below_conduction_band_eV": 1.14}], "formation_energy_with_fermi_level_at_valence_band_top_eV": {"+2": 2.43, "+1": 1.73, "0": 2.24, "-1": 3.89}, "formation_energy_with_fermi_level_in_mid_gap_eV": 2.24, "growth_for_these_energies": {"favours_the_defect": "most", "chemical_potentials_from_elements_at_0_K_eV": {"Eu": -3.03, "Zn": -0.3}, "in_equilibrium_with": ["the phases into which the crystal would decompose, in its place", "solid Mg₃P₂ from the Materials Project", "solid MgZn₂P₂ (structure by analogy)", "solid EuZn₂P₂ from the Materials Project"]}, "unpaired_electrons": {"+1": 6, "0": 7}, "capture_of_a_carrier": {"charge_before": 1, "captures": "electron", "zero_phonon_line_eV": 1.14, "relaxation_energy_eV": 0.15, "mean_phonon_energy_meV": null, "huang_rhys_factor": null, "classical_barrier_to_nonradiative_capture_eV": null, "emission_peak_if_radiative_eV": 0.99, "emission_width_at_300_K_eV": 0.21}}, "ground_state": {"method": "r²SCAN", "program": "our DFT code", "energy_above_hull_meV_per_atom": 15, "magnetic_order": "none"}, "notes_on_the_results": {"notes": ["Aligned by the mean electrostatic potential, HSE06's valence-band top lies 0.27 eV below r²SCAN's, and its conduction-band bottom 0.02 eV above r²SCAN's, whose gap is 1.36 eV with the supercell's settings. Unless it is said below, a deep level stays put while those edges move, so its depth changes by that edge's shift.", "No negative state was found to be stable in the gap (though the crossing (0/−1) lies only 0.01 eV inside the conduction band).", "At a charge of +1, with six unpaired electrons and 94% of the atoms' spin on one Eu, it has 5 P at 2.71 to 3.00 Å and 4 Mg at 3.22 to 3.27 Å, where Zn had 4 P at 2.44 to 2.66 Å and 4 Mg at 2.93 to 3.34 Å, and lies 0.4 Å off the site. At a charge of 0, with seven unpaired electrons and 98% of the atoms' spin on one Eu, it has 5 P at 2.73 to 3.07 Å and 6 Mg at 3.19 to 3.30 Å, where Zn had 4 P at 2.44 to 2.66 Å and 6 Mg at 2.93 to 3.34 Å, and lies 0.4 Å off the site.", "These energies put the crystal 15 meV per atom above its competing phases of other formulas, which is within the functional's error, so it is taken as level with them, which narrows the chemical potentials' range or fixes them.", "At a charge of +1 the defect can capture an electron from the conduction-band bottom, which frees 1.14 eV. The atoms then move, by 0.8 amu^½ Å in mass-weighted distance, and give 0.15 eV to phonons, so the emission peaks at 0.99 eV. Of that relaxation, 0.11 eV is the correction for the cell's size, mostly for the ions' polarisation beyond it. The motion and its forces are only those within the cell. They relax too little within the cell for the phonons' energy to be told from noise, but by a classical estimate the band is 0.21 eV wide at half its height at 300 K. As it came, that energy is 37 meV, for a Huang–Rhys factor of 4.0, which is only for information. The two states' parabolas cross 1.6 eV up, which is the classical barrier to capture without light. Any error in HSE06's gap passes into these energies. This isn't the light of a transition within Eu's own d or f shells, which wasn't calculated. With so little relaxation the barrier can't be told from noise either. In our tests in GaN, this method's emission peaks were 0.15 to 0.9 eV too low.", "At a charge of +2 and −1, where it isn't stable, the last carriers may be the band's own, which only so small a cell holds near the defect. Each charge's spin was set by Hund's rule. Only the nearest neighbours are listed, so longer bonds may be left out."]}, "run_times": {"this_property": ["Our DFT code, r²SCAN single point (5 atoms, 144 k-points): 5 s on 4 vCPUs (AMD EPYC).", "Our DFT code, HSE06 single point with band energies (5 atoms, 196 k-points, bands at 3 k-points): 33 s on 16 vCPUs (AMD EPYC).", "Our DFT code, r²SCAN single point with band energies (5 atoms, 243 k-points, bands at 4 k-points): 6 s on 4 vCPUs (AMD EPYC).", "Our DFT code, r²SCAN DFPT Γ-point phonons, permittivity and Born charges with their ground state (5 atoms, 196 k-points, 600-point k-mesh for the density and further k-points of its own for the field's response): 52 s on 4 vCPUs (AMD EPYC 9R45).", "pydefect, finite-size charge corrections, 26 runs: 2 to 3 s each on 4 vCPUs (AMD EPYC), summing to 71 s.", "Its runs, timed or not, include those on the perfect crystal, and any on an element, but not those behind its hull of competing phases."]}}